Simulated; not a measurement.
{"formula": "CeRh6Si4", "space_group": "P-6m2", "property": "magnetic moments under pressure", "method": {"name": "r²SCAN, from cells of slightly less and more volume with the shape and atoms relaxed, at 0 K", "program": "dft", "known_error": "In our tests of r²SCAN on three strongly magnetic metals, the net moment's fall with pressure was within 12% of the measured one in two of them, but three times too small in YFe₂, and in 29 crystals whose d ln m/d ln V was 1 or more, another meta-GGA found no magnetic order in half, and typically differed by a factor of two in the rest."}, "notes": ["The remaining notes are on the crystal's structure and ground state.", "r²SCAN leaves the 4f electron of trivalent Ce at the Fermi level, which can make an insulator a metal. A partly filled 4f shell has several states in r²SCAN, and a calculation can end in one that is up to 0.1 eV per atom above the lowest."], "caution": "Some of these results are doubtful; see the notes after them.", "structure": {"cell": {"a": 6.978, "c": 3.788}, "sites": [["Ce", "1a", 0, 0, 0], ["Rh", "3j", 0.5323, 0.4677, 0], ["Rh", "3k", 0.1986, 0.8014, 0.5], ["Si", "1c", "1/3", "2/3", 0], ["Si", "3k", 0.7978, 0.2022, 0.5]], "relaxed_in": "r²SCAN", "starting_structure": "a calculated one from the Open Quantum Materials Database"}, "values": {"log_moment_slope_with_log_volume": null, "hydrostatic_bulk_modulus_GPa": 216}, "ground_state": {"method": "r²SCAN", "program": "dft", "energy_above_hull_meV_per_atom": 0, "magnetic_order": "antiferromagnetic", "kind_of_order_is_decided_in_this_method": false}, "notes_on_the_results": {"notes": ["With 2% less and more volume (steps of 0.02 in ln V), and the shape and atoms relaxed, in the same magnetic order, the pressure changes by +4.52 and −4.11 GPa, which is a bulk modulus of 216 GPa. Each 1% of volume changes a by 0.33% and c by 0.34%.", "The moments are too weak for a slope, at 0.037 μB per atom. From the squeezed cell to the stretched one, the integral of the spin density's size is 0.019, 0.037 and 0.048 μB per atom.", "Its elastic constants didn't settle whether the structure is mechanically stable, and these results are for it with its symmetry kept.", "The remaining notes are on the crystal's structure and ground state.", "The magnetic order is undecided, since the lowest states are too close to rank with confidence. Only some starts reach its moments, and DFT often gives such a metal moments that the real one lacks, so this one's may not be real."]}, "run_times": {"this_property": ["r²SCAN relaxation in a fixed cell, 9 runs (22 atoms, 7×7×7 k-mesh, spin-polarised): from 95 s to 5.1 min (both of those: 1 step) on 16 vCPUs (AMD EPYC), summing to 27 min."]}}